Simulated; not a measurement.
{"formula": "YFe3", "space_group": "R-3m", "property": "relaxed structure and ground state", "method": {"name": "r²SCAN+D4", "program": "dft", "in_general": "The crystal is relaxed with density functional theory in a plane-wave PAW code, using r²SCAN+D4, with spin. That is r²SCAN, a meta-GGA functional, with the D4 correction for dispersion forces. DFT starts from a learned potential's guess (PET-MAD or PET-OMat) where that lies near the starting structure, and from the starting structure too where the guess goes far. A few collinear magnetic orders are tried wherever a moment survives, and the relaxation keeps the starting symmetry unless such an order lowers it. All this is at 0 K, for perfectly ordered crystals, without zero-point energy, spin–orbit coupling or a Hubbard U. D4 adds an attraction between pairs of atoms, whose strength goes by their elements, their numbers of neighbours and their estimated charges, and a term for triples. For many elements the pairs' strength can change abruptly with the number of neighbours, which put steps of up to 40 meV per atom in the energies of their measured crystals as we scaled the cells. Such steps turned up with Be, Na, Mg, K, Ca, Cr, Mn, Fe, Co, Ni, Rb, Sr, Tc, Ru, Pd, In, Sn, Cs, Ba, Eu, Re, Os, Tl and Pb, though seldom with some of them. Smaller ones, of up to about 7 meV per atom, also turned up with some of the other elements, most often Mo and W.", "caveats": ["In our tests, without D4, r²SCAN made most magnetic metals' net moments too large, a few by over half. A weak moment can be several times too large, and even a large one may not be real.", "r²SCAN puts the magnetic metals Cr, Fe and Co too low in energy beside many of their compounds, so one that has been made can seem unstable, most of all where that element is among its competing phases. In our tests, the formation energies of CoSb, Co₂P, Zr₂Co, HfCo₂, FeGe, FeSi and Cr₃Si lay about 0.1 to 0.2 eV per atom above measured ones, but those of Pt's alloys with Cr or Fe (CrPt₃, FePt, FePt₃ and Fe₃Pt) lay about as far below."]}, "notes": ["r²SCAN puts the magnetic metals Cr, Fe and Co too low in energy beside many of their compounds, so one that has been made can seem unstable, most of all where that element is among its competing phases. In our tests, the formation energies of CoSb, Co₂P, Zr₂Co, HfCo₂, FeGe, FeSi and Cr₃Si lay about 0.1 to 0.2 eV per atom above measured ones, but those of Pt's alloys with Cr or Fe (CrPt₃, FePt, FePt₃ and Fe₃Pt) lay about as far below.", "In our tests, without D4, r²SCAN made most magnetic metals' net moments too large, a few by over half. A weak moment can be several times too large, and even a large one may not be real.", "The dispersion term of r²SCAN+D4 can change abruptly with an atom's number of neighbours. As we scaled measured crystals' cells, this put steps of up to 39 meV per atom in the energies of some with Fe. We didn't check this crystal or its elements' references for such a step. One could make its cell and energy wrong."], "values": {"volume_Å3_per_atom": 15.64, "density_g_per_cm3": 6.81, "formation_energy_eV_per_atom": 0.017, "band_gap_eV": 0.0, "magnetic_order": "ferrimagnetic", "net_spin_moment_μB_per_formula_unit": 6.45, "largest_atomic_spin_moment_μB": 2.68}, "structure": {"cell": {"a": 5.172, "c": 24.308}, "sites": [["Y", "3a", 0, 0, 0], ["Y", "6c", 0, 0, 0.1421], ["Fe", "3b", 0, 0, 0.5], ["Fe", "6c", 0, 0, 0.3325], ["Fe", "18h", 0.1654, 0.8346, 0.4136]], "relaxed_in": "r²SCAN+D4", "starting_structure": "a calculated one from the Materials Project", "before_relaxation": {"space_group": "R-3m", "cell": {"a": 5.147, "c": 24.315}, "sites": [["Y", "3a", 0, 0, 0], ["Y", "6c", 0, 0, 0.142], ["Fe", "3b", 0, 0, 0.5], ["Fe", "6c", 0, 0, 0.3326], ["Fe", "18h", 0.166, 0.834, 0.4143]]}}, "notes_on_the_results": {"notes": ["Relaxed YFe₃: space group R-3m, 12 atoms in the primitive cell, 15.64 Å³ per atom, 6.81 g/cm³", "Neighbours: Y1 has 18 Fe (6 at 2.99 and 12 at 3.24 Å) and 2 Y at 3.46 Å. Y2 has 12 Fe (6 at 2.99, 3 at 3.04 and 3 at 3.09 Å) and 4 Y (3 at 3.22 and 1 at 3.46 Å). Fe1 has 6 Fe at 2.57 Å and 6 Y at 3.04 Å [icosahedron]. Fe2 has 9 Fe (3 at 2.45, 3 at 2.47 and 3 at 2.99 Å) and 3 Y at 2.99 Å. Fe3 has 7 Fe at 2.45 to 2.61 Å and 5 Y (2 at 2.99, 1 at 3.09 and 2 at 3.24 Å) [icosahedron].", "Formation energy: 0.017 eV per atom, from hcp Y (space group P6_3/mmc, ferromagnetic in r²SCAN+D4, unlike the real metal; the moments lower it by about 40 meV per atom) and ferromagnetic bcc Fe (space group Im-3m).", "Magnetism: ferrimagnetic, with a net moment of 6.45 μB per formula unit (μ₀M = 1.201 T). The moments within atomic spheres, whose radii are about 0.4 of each atom's shortest bond and so grow with it, are Y1 −0.40, Y2 −0.53, Fe1 2.54, Fe2 2.68, Fe3 2.67 μB.", "This is the lowest state found from 15 collinear starts. On the structure relaxed from parallel spins, rougher runs with fewer k-points give the states these energies in meV per Fe, by the share of pairs that are opposed: parallel on Fe1, Fe2 and Fe3 with Y2 opposed, 0; none of Fe2–Fe3 at 2.45 Å, none at 2.46 Å and all of Fe1–Fe3 at 2.57 Å, +95; none of Fe2–Fe3 at 2.45 Å, all at 2.46 Å and none of Fe1–Fe3 at 2.57 Å, +118; all of Fe2–Fe3 at 2.45 Å, none at 2.46 Å and none of Fe1–Fe3 at 2.57 Å, +122. The list leaves out further states, from +184 up.", "Band gap (r²SCAN+D4): none, so it is a metal. The density of states at the Fermi level, averaged over about 0.1 eV, is 0.59 per eV per atom. Its spin polarisation is 44%, in favour of the minority spin."]}, "run_times": {"this_calculation": ["r²SCAN+D4 single point, 2 runs (12 atoms, spin-polarised): 18 s (64 k-points) and 31 s (196 k-points, light settings) on 4 vCPUs (AMD EPYC).", "r²SCAN+D4 relaxation, 5 runs (spin-polarised): from 13 s (12 atoms, 500 k-points, 4 steps) to 34 s (12 atoms, 256 k-points, 6 steps) on 16 vCPUs, summing to 1.7 min.", "r²SCAN+D4 single point, 8 runs (12 atoms, light settings): from 8 s (196 k-points) to 33 s (196 k-points, spin-polarised) on 4 vCPUs (AMD EPYC), summing to 2.6 min.", "r²SCAN+D4 single point, 10 runs (spin-polarised): from 9 s (24 atoms, 98 k-points, light settings) to 72 s (24 atoms, 128 k-points, light settings) on 16 vCPUs, summing to 3.4 min.", "r²SCAN+D4 relaxation (12 atoms, 196 k-points, spin-polarised, 3 steps): 66 s on 16 vCPUs (Intel Xeon).", "r²SCAN+D4 single point with band energies (12 atoms, 500 k-points, bands at 150 k-points, spin-polarised): 17 s on 16 vCPUs (AMD EPYC).", "Together these used 2.0 vCPU-hours."]}}